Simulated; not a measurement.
{"formula": "Bi2O3", "space_group": "P-42_1c", "property": "pair of antisites", "of": {"defect": "Bi and O on each other's sites", "charge": 0}, "method": {"name": "r²SCAN supercell, relaxed in a fixed cell", "program": "dft", "known_error": "It wasn't checked against measurement; in seven tests a larger cell changed it by up to 0.34 eV, and may change it by more where the two atoms aren't neighbours or leave their sites."}, "notes": ["DFT relaxed at least one pair, and any others may have been relaxed only by a learned potential (PET-OMat).", "Only the neutral defect was calculated, though in a crystal with a gap a charged one may cost less.", "The values leave out spin–orbit coupling.", "The remaining notes are on the crystal's structure and ground state.", "A real form can lie above another if it is made at high pressure or temperature. DFT can also misrank two forms, as r²SCAN puts rutile above anatase, and hcp Co above bcc.", "With spin–orbit coupling a gap in r²SCAN is usually too narrow, so it needn't be nearer the real one than the gap without."], "caution": "Some of these results are doubtful; see the notes after them.", "structure": {"cell": {"a": 7.851, "c": 5.637}, "sites": [["Bi", "8e", 0.0271, 0.2586, 0.243], ["O", "4d", 0, 0.5, 0.4018], ["O", "8e", 0.1794, 0.2111, 0.5467]], "relaxed_in": "r²SCAN", "starting_structure": "a measured one from the Crystallography Open Database"}, "values": {"energy_to_exchange_two_nearby_atoms_eV": null}, "ground_state": {"method": "r²SCAN", "program": "dft", "energy_above_hull_meV_per_atom": 8, "magnetic_order": "none"}, "notes_on_the_results": {"notes": ["Its energy isn't settled. No pair that was calculated stays exchanged: on relaxing, an atom goes back to its own site.", "The remaining notes are on the crystal's structure and ground state.", "The crystal lies 8 meV per atom above another structure of this formula, a measured one (COD 1526458) in space group P2_1/c.", "Without spin–orbit coupling, a wide gap in r²SCAN of an oxide of Bi is typically within about 10% of the measured edge of absorption."]}, "run_times": {"this_property": ["The learned potential PET-OMat, relaxations of a supercell with an antisite pair, 2 runs (80 atoms): 50 s (4 defect positions) and 1.8 min (2 defect positions) on 16 vCPUs.", "r²SCAN relaxation in a fixed cell, 6 runs (80 atoms, 4 k-points): from 92 s (18 steps) to 2.7 min (24 steps) on 16 vCPUs (AMD EPYC), summing to 12 min.", "r²SCAN single point, 12 runs (80 atoms, 4 k-points, spin-polarised): 36 to 67 s each on 16 vCPUs (AMD EPYC), summing to 9.1 min.", "r²SCAN single point (20 atoms, 108 k-points): 27 s on 4 vCPUs (AMD EPYC).", "Together these used 6.5 vCPU-hours.", "Its runs, timed or not, include those on the perfect crystal."]}}